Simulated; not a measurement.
{"formula": "Tl2MnPdBr6", "space_group": "C2/m", "property": "magnetic ordering temperature, exchange couplings and magnons", "method": {"name": "r²SCAN+U+rVV10 (U = 1.7 eV on Mn) fit to collinear orders' energies, with a classical Monte Carlo", "program": "The DFT code and UppASD 6.0.2", "known_error": "On oxides and fluorides with a U it was mostly too low, and came within a quarter of the measured ordering temperature for 7 of 9 in our first test but only 1 of 11 in a second, where it gave 0.1 to 2 times the measured one, and it was far too high for a ferromagnetic iodide."}, "notes": ["The couplings are from the energies of collinear orders, with the relaxed crystal held. 16 runs were made, in cells of up to 40 atoms. The k-meshes have 8 to 18 points.", "The magnons are from linear spin-wave theory without anisotropy.", "The Curie–Weiss temperature is much rougher than an ordering temperature, and can have the wrong sign where couplings compete.", "A coupling's neighbours are the number of such pairs that an atom of its first site has, on average.", "With the same couplings, quantum spins S would have mean-field and Curie–Weiss temperatures (S + 1)/S times as large as these classical ones.", "With a U the couplings and magnons may still be too strong. Classical spins order too low, which can hide that in the temperature.", "The values leave out spin–orbit coupling.", "The remaining notes are on the crystal's structure and ground state.", "In our tests on five chlorides and bromides, the gap in r²SCAN with a U was up to 1.5 eV too narrow.", "r²SCAN+U+rVV10 can choose the wrong magnetic order, or give one to a crystal that really has none."], "values": {"neel_temperature_K": 9.1, "mean_field_temperature_K": 14, "curie_weiss_temperature_K": -7.0, "model_keeps_the_order": true, "magnon_bandwidth_meV": 1.8, "fastest_magnon_speed_km_per_s": 0.76, "slowest_magnon_speed_km_per_s": 0.59, "mean_spins_with_what_they_induce_μB": {"Mn": 5.0}, "chief_couplings": [{"pair": "Mn–Mn", "distance_Å": 5.79, "neighbours": 2, "spins": "opposed", "J_meV": -1.11}, {"pair": "Mn–Mn", "distance_Å": 7.17, "neighbours": 2, "spins": "parallel", "J_meV": 0.51}, {"pair": "Mn–Mn", "distance_Å": 7.74, "neighbours": 4, "spins": "opposed", "J_meV": -0.26}, {"pair": "Mn–Mn", "distance_Å": 9.22, "neighbours": 4, "spins": "opposed", "J_meV": 0.14}, {"pair": "Mn–Mn", "distance_Å": 9.22, "neighbours": 4, "spins": "parallel", "J_meV": -0.03}]}, "structure": {"cell": {"a": 13.721, "b": 7.171, "c": 5.791, "beta": 96.07}, "sites": [["Tl", "4i", 0.3075, 0, 0.78], ["Mn", "2a", 0, 0, 0], ["Pd", "2d", 0, 0.5, 0.5], ["Br", "4i", 0.1717, 0, 0.2314], ["Br", "8j", 0.0842, 0.2628, 0.7509]], "relaxed_in": "r²SCAN+U+rVV10 (U = 1.7 eV on Mn)", "starting_structure": "a calculated one from the Alexandria database"}, "ground_state": {"method": "r²SCAN+U+rVV10", "program": "dft", "energy_above_hull_meV_per_atom": 27, "magnetic_order": "antiferromagnetic"}, "notes_on_the_results": {"notes": ["They are fitted to E = −Σ J e·e over pairs of unit vectors, so a positive J favours parallel spins. There are 5 couplings, out to 9.2 Å, which take in those of longer bonds. The fit misses the energies by 0.01 meV per spin, where those energies span 3.7 meV per spin.", "All of one atom's couplings add up to: Mn +3.60 meV. In such a sum each counts as positive where it favours this order. In the model, parallel spins lie 2.7 meV per spin above this order, with the structure held.", "In the model this order is stable against every small turn, so no spiral, canting or other order lies lower.", "The remaining notes are on the crystal's structure and ground state.", "The crystal's relaxation began in space group P-1 with 10 atoms in the primitive cell, and ended within 0.03 Å of the higher symmetry of space group C2/m."]}, "run_times": {"this_property": ["r²SCAN+U+rVV10 single point, 16 runs (spin-polarised): from 7 s (20 atoms, 16 k-points) to 26 s (40 atoms, 12 k-points) on 16 vCPUs, summing to 4.1 min.", "UppASD, classical Heisenberg Monte Carlo temperature scan with the model's ground state and spin waves (2 spins and 16 couplings per cell, supercells of some thousands of spins): 21 s on 16 vCPUs (AMD EPYC).", "Together these used 71 vCPU-minutes."]}}